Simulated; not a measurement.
{"material": "amorphous Sr₀.₆Be₀.₄O₁ on GaN", "family": "amorphous insulators on GaN and silicon carbide", "design": {"channel": "GaN", "host": "Sr", "guest": "Be", "share": 0.4, "nitrogen": 0}, "what": "one periodic stack of amorphous Sr₀.₆Be₀.₄O₁ and GaN(0001), with two interfaces", "formula": "Be24Ga120Sr36H18N120O69", "method": "Quenched from the melt with the learned potential PET-MAD, and partly relaxed in r²SCAN with the channel's inner planes held. The barriers use this stack's line-up, HSE06 edges for the channel, and dielectric-dependent PBE0 edges for the vibrating glass. The channel is two mirrored halves, whose backs are capped with hydrogen and face each other across a gap.", "check_against_measurements": {"summary": "Barriers for holes were compared with 18 photoemission values from three groups, mostly of simple oxides on GaN. A change of insulator within one group's values was 0.63 eV off, against 1.03 eV for predicting no change, but among the metal oxides alone it was hardly better than predicting no change. Barriers for electrons failed the same check (1.6 eV off, no better than no change), and oxynitrides, the interface's own dipole and the other properties are unchecked.", "properties": {"barrier for holes": {"bar": "missed, with an error in a change of 0.63 eV, where 0.5 was allowed and predicting no change gives 1.03", "least_change_taken_as_resolved": "0.65 eV"}}, "failed": {"barrier for electrons": "an error in a change of 1.63 eV, against a bar of 0.50 and 1.60 for predicting no change"}}, "caveats": ["The hybrid's gaps of these glasses can miss those of real films by about 2 eV either way. Silica's is 9.9 eV against a measured 8.9 (Afanas'ev and Stesmans, 2000), and MgO's barriers on GaN are 2.3 eV for holes and 0.1 for electrons, against a measured 1.2 and 2.8 (Supardan and colleagues, 2019)."], "caution": "Some of these results are doubtful; see the notes after them.", "quench_ps": 13.8, "barriers_ev": {"electrons": 1.484, "holes": 0.874}, "r2scan_gap_at_one_k_point_ev": 1.807, "largest_force_left_ev_angstrom": 0.459, "structure_from_learned_potential": {"lattice_angstrom": [[9.567, 5.524, 0.0], [-9.567, 5.524, 0.0], [0.0, 0.0, 49.563]], "sites_fractional": [["Ga", 0.9994, 0.5042, 0.5679], ["Ga", 0.1713, 0.8338, 0.5637], ["Ga", 0.003, 0.0052, 0.5649], ["Ga", 0.1638, 0.3288, 0.5637], ["Ga", 0.3317, 0.6644, 0.5666], ["Ga", 0.3419, 0.1613, 0.5664], ["Ga", 0.4945, 0.4926, 0.5655], ["Ga", 0.6593, 0.8249, 0.5685], ["Ga", 0.4966, 0.9925, 0.5656], ["Ga", 0.672, 0.3448, 0.5678], ["Ga", 0.8382, 0.6697, 0.566], ["Ga", 0.8293, 0.1658, 0.5698], ["N", 0.1664, 0.6645, 0.5534], ["N", 0.3352, 0.997, 0.5511], ["N", 0.1733, 0.1664, 0.553], ["N", 0.3315, 0.498, 0.5522], ["N", 0.4989, 0.8275, 0.5528], ["N", 0.5023, 0.3317, 0.5533], ["N", 0.6659, 0.6615, 0.5543], ["N", 0.8297, 0.9984, 0.5551], ["N", 0.6651, 0.1692, 0.5556], ["N", 0.8367, 0.5042, 0.5528], ["N", 0.0022, 0.8362, 0.5525], ["N", 0.9956, 0.3323, 0.5546], ["Ga", 0.1667, 0.6657, 0.5138], ["Ga", 0.3339, 0.0, 0.5128], ["Ga", 0.1682, 0.1664, 0.5135], ["Ga", 0.3336, 0.5004, 0.5134], ["Ga", 0.4999, 0.8322, 0.5138], ["Ga", 0.5006, 0.333, 0.5139], ["Ga", 0.6667, 0.6663, 0.5143], ["Ga", 0.8319, 0.9998, 0.5148], ["Ga", 0.6667, 0.1674, 0.515], ["Ga", 0.8337, 0.5004, 0.5138], ["Ga", 0.0, 0.8334, 0.5134], ["Ga", 0.9983, 0.3331, 0.5145], ["N", 0.0, 0.5, 0.5008], ["N", 0.1667, 0.8333, 0.5008], ["N", 0.0, 0.0, 0.5008], ["N", 0.1667, 0.3333, 0.5008], ["N", 0.3333, 0.6667, 0.5008], ["N", 0.3333, 0.1667, 0.5008], ["N", 0.5, 0.5, 0.5008], ["N", 0.6667, 0.8333, 0.5008], ["N", 0.5, 0.0, 0.5008], ["N", 0.6667, 0.3333, 0.5008], ["N", 0.8333, 0.6667, 0.5008], ["N", 0.8333, 0.1667, 0.5008], ["Ga", 0.0, 0.5, 0.4613], ["Ga", 0.1667, 0.8333, 0.4613], ["Ga", 0.0, 0.0, 0.4613], ["Ga", 0.1667, 0.3333, 0.4613], ["Ga", 0.3333, 0.6667, 0.4613], ["Ga", 0.3333, 0.1667, 0.4613], ["Ga", 0.5, 0.5, 0.4613], ["Ga", 0.6667, 0.8333, 0.4613], ["Ga", 0.5, 0.0, 0.4613], ["Ga", 0.6667, 0.3333, 0.4613], ["Ga", 0.8333, 0.6667, 0.4613], ["Ga", 0.8333, 0.1667, 0.4613], ["N", 0.1667, 0.6667, 0.4484], ["N", 0.3333, 1.0, 0.4484], ["N", 0.1667, 0.1667, 0.4484], ["N", 0.3333, 0.5, 0.4484], ["N", 0.5, 0.8333, 0.4484], ["N", 0.5, 0.3333, 0.4484], ["N", 0.6667, 0.6667, 0.4484], ["N", 0.8333, 1.0, 0.4484], ["N", 0.6667, 0.1667, 0.4484], ["N", 0.8333, 0.5, 0.4484], ["N", 0.0, 0.8333, 0.4484], ["N", 1.0, 0.3333, 0.4484], ["Ga", 0.1667, 0.6667, 0.4089], ["Ga", 0.3333, 1.0, 0.4089], ["Ga", 0.1667, 0.1667, 0.4089], ["Ga", 0.3333, 0.5, 0.4089], ["Ga", 0.5, 0.8333, 0.4089], ["Ga", 0.5, 0.3333, 0.4089], ["Ga", 0.6667, 0.6667, 0.4089], ["Ga", 0.8333, 1.0, 0.4089], ["Ga", 0.6667, 0.1667, 0.4089], ["Ga", 0.8333, 0.5, 0.4089], ["Ga", 0.0, 0.8333, 0.4089], ["Ga", 1.0, 0.3333, 0.4089], ["N", 0.0, 0.5, 0.396], ["N", 0.1667, 0.8333, 0.396], ["N", 0.0, 0.0, 0.396], ["N", 0.1667, 0.3333, 0.396], ["N", 0.3333, 0.6667, 0.396], ["N", 0.3333, 0.1667, 0.396], ["N", 0.5, 0.5, 0.396], ["N", 0.6667, 0.8333, 0.396], ["N", 0.5, 0.0, 0.396], ["N", 0.6667, 0.3333, 0.396], ["N", 0.8333, 0.6667, 0.396], ["N", 0.8333, 0.1667, 0.396], ["Ga", 0.0, 0.5, 0.3565], ["Ga", 0.1667, 0.8333, 0.3565], ["Ga", 0.0, 0.0, 0.3565], ["Ga", 0.1667, 0.3333, 0.3565], ["Ga", 0.3333, 0.6667, 0.3565], ["Ga", 0.3333, 0.1667, 0.3565], ["Ga", 0.5, 0.5, 0.3565], ["Ga", 0.6667, 0.8333, 0.3565], ["Ga", 0.5, 0.0, 0.3565], ["Ga", 0.6667, 0.3333, 0.3565], ["Ga", 0.8333, 0.6667, 0.3565], ["Ga", 0.8333, 0.1667, 0.3565], ["N", 0.1667, 0.6667, 0.3436], ["N", 0.3333, 1.0, 0.3436], ["N", 0.1667, 0.1667, 0.3436], ["N", 0.3333, 0.5, 0.3436], ["N", 0.5, 0.8333, 0.3436], ["N", 0.5, 0.3333, 0.3436], ["N", 0.6667, 0.6667, 0.3436], ["N", 0.8333, 1.0, 0.3436], ["N", 0.6667, 0.1667, 0.3436], ["N", 0.8333, 0.5, 0.3436], ["N", 0.0, 0.8333, 0.3436], ["N", 1.0, 0.3333, 0.3436], ["H", 0.3333, 1.0, 0.323], ["H", 0.1667, 0.1667, 0.323], ["H", 0.3333, 0.5, 0.323], ["H", 0.5, 0.8333, 0.323], ["H", 0.6667, 0.6667, 0.323], ["H", 0.6667, 0.1667, 0.323], ["H", 0.8333, 0.5, 0.323], ["H", 0.0, 0.8333, 0.323], ["H", 1.0, 0.3333, 0.323], ["Ga", 0.9979, 0.4959, 0.0029], ["Ga", 0.1814, 0.8326, 0.9977], ["Ga", 0.0017, 0.0005, 0.9981], ["Ga", 0.1627, 0.3366, 0.9977], ["Ga", 0.332, 0.6649, 0.0067], ["Ga", 0.3454, 0.1762, 0.9966], ["Ga", 0.5099, 0.5006, 0.9994], ["Ga", 0.6726, 0.8329, 0.9998], ["Ga", 0.4985, 0.0032, 0.0065], ["Ga", 0.6674, 0.3368, 0.0021], ["Ga", 0.8405, 0.6719, 0.0006], ["Ga", 0.8328, 0.1579, 0.9979], ["N", 0.1658, 0.6629, 0.0143], ["N", 0.3338, 0.0049, 0.0133], ["N", 0.1719, 0.1717, 0.0098], ["N", 0.3368, 0.4995, 0.0118], ["N", 0.5011, 0.8343, 0.0124], ["N", 0.5028, 0.3354, 0.0147], ["N", 0.6719, 0.6689, 0.0133], ["N", 0.8357, 0.9978, 0.0137], ["N", 0.6696, 0.1671, 0.0124], ["N", 0.8353, 0.5026, 0.0147], ["N", 0.0129, 0.8377, 0.0115], ["N", 0.9953, 0.3265, 0.0131], ["Ga", 0.1649, 0.6668, 0.0536], ["Ga", 0.3311, 0.0012, 0.0528], ["Ga", 0.1675, 0.167, 0.0506], ["Ga", 0.3336, 0.497, 0.0525], ["Ga", 0.5021, 0.8337, 0.0537], ["Ga", 0.4996, 0.3329, 0.0528], ["Ga", 0.6675, 0.6664, 0.0523], ["Ga", 0.8346, 0.0003, 0.0522], ["Ga", 0.6697, 0.1689, 0.0529], ["Ga", 0.8333, 0.5009, 0.0532], ["Ga", 0.0018, 0.8346, 0.0514], ["Ga", 0.9994, 0.3314, 0.0523], ["N", 0.0, 0.5, 0.0653], ["N", 0.1667, 0.8333, 0.0653], ["N", 0.0, 0.0, 0.0653], ["N", 0.1667, 0.3333, 0.0653], ["N", 0.3333, 0.6667, 0.0653], ["N", 0.3333, 0.1667, 0.0653], ["N", 0.5, 0.5, 0.0653], ["N", 0.6667, 0.8333, 0.0653], ["N", 0.5, 0.0, 0.0653], ["N", 0.6667, 0.3333, 0.0653], ["N", 0.8333, 0.6667, 0.0653], ["N", 0.8333, 0.1667, 0.0653], ["Ga", 0.0, 0.5, 0.1048], ["Ga", 0.1667, 0.8333, 0.1048], ["Ga", 0.0, 0.0, 0.1048], ["Ga", 0.1667, 0.3333, 0.1048], ["Ga", 0.3333, 0.6667, 0.1048], ["Ga", 0.3333, 0.1667, 0.1048], ["Ga", 0.5, 0.5, 0.1048], ["Ga", 0.6667, 0.8333, 0.1048], ["Ga", 0.5, 0.0, 0.1048], ["Ga", 0.6667, 0.3333, 0.1048], ["Ga", 0.8333, 0.6667, 0.1048], ["Ga", 0.8333, 0.1667, 0.1048], ["N", 0.1667, 0.6667, 0.1177], ["N", 0.3333, 1.0, 0.1177], ["N", 0.1667, 0.1667, 0.1177], ["N", 0.3333, 0.5, 0.1177], ["N", 0.5, 0.8333, 0.1177], ["N", 0.5, 0.3333, 0.1177], ["N", 0.6667, 0.6667, 0.1177], ["N", 0.8333, 1.0, 0.1177], ["N", 0.6667, 0.1667, 0.1177], ["N", 0.8333, 0.5, 0.1177], ["N", 0.0, 0.8333, 0.1177], ["N", 1.0, 0.3333, 0.1177], ["Ga", 0.1667, 0.6667, 0.1572], ["Ga", 0.3333, 1.0, 0.1572], ["Ga", 0.1667, 0.1667, 0.1572], ["Ga", 0.3333, 0.5, 0.1572], ["Ga", 0.5, 0.8333, 0.1572], ["Ga", 0.5, 0.3333, 0.1572], ["Ga", 0.6667, 0.6667, 0.1572], ["Ga", 0.8333, 1.0, 0.1572], ["Ga", 0.6667, 0.1667, 0.1572], ["Ga", 0.8333, 0.5, 0.1572], ["Ga", 0.0, 0.8333, 0.1572], ["Ga", 1.0, 0.3333, 0.1572], ["N", 0.0, 0.5, 0.1701], ["N", 0.1667, 0.8333, 0.1701], ["N", 0.0, 0.0, 0.1701], ["N", 0.1667, 0.3333, 0.1701], ["N", 0.3333, 0.6667, 0.1701], ["N", 0.3333, 0.1667, 0.1701], ["N", 0.5, 0.5, 0.1701], ["N", 0.6667, 0.8333, 0.1701], ["N", 0.5, 0.0, 0.1701], ["N", 0.6667, 0.3333, 0.1701], ["N", 0.8333, 0.6667, 0.1701], ["N", 0.8333, 0.1667, 0.1701], ["Ga", 0.0, 0.5, 0.2096], ["Ga", 0.1667, 0.8333, 0.2096], ["Ga", 0.0, 0.0, 0.2096], ["Ga", 0.1667, 0.3333, 0.2096], ["Ga", 0.3333, 0.6667, 0.2096], ["Ga", 0.3333, 0.1667, 0.2096], ["Ga", 0.5, 0.5, 0.2096], ["Ga", 0.6667, 0.8333, 0.2096], ["Ga", 0.5, 0.0, 0.2096], ["Ga", 0.6667, 0.3333, 0.2096], ["Ga", 0.8333, 0.6667, 0.2096], ["Ga", 0.8333, 0.1667, 0.2096], ["N", 0.1667, 0.6667, 0.2225], ["N", 0.3333, 1.0, 0.2225], ["N", 0.1667, 0.1667, 0.2225], ["N", 0.3333, 0.5, 0.2225], ["N", 0.5, 0.8333, 0.2225], ["N", 0.5, 0.3333, 0.2225], ["N", 0.6667, 0.6667, 0.2225], ["N", 0.8333, 1.0, 0.2225], ["N", 0.6667, 0.1667, 0.2225], ["N", 0.8333, 0.5, 0.2225], ["N", 0.0, 0.8333, 0.2225], ["N", 1.0, 0.3333, 0.2225], ["H", 0.3333, 1.0, 0.2431], ["H", 0.1667, 0.1667, 0.2431], ["H", 0.3333, 0.5, 0.2431], ["H", 0.5, 0.8333, 0.2431], ["H", 0.6667, 0.6667, 0.2431], ["H", 0.6667, 0.1667, 0.2431], ["H", 0.8333, 0.5, 0.2431], ["H", 0.0, 0.8333, 0.2431], ["H", 1.0, 0.3333, 0.2431], ["O", 0.0598, 0.6228, 0.834], ["Sr", 0.6089, 0.1685, 0.6259], ["Sr", 0.6981, 0.6611, 0.928], ["O", 0.2507, 0.8155, 0.716], ["Sr", 0.6557, 0.6036, 0.6251], ["Be", 0.5357, 0.6831, 0.6905], ["Sr", 0.5891, 0.1716, 0.8008], ["Sr", 0.4375, 0.7838, 0.6357], ["O", 0.8352, 0.2362, 0.7699], ["Be", 0.3087, 0.2168, 0.7638], ["O", 0.8802, 0.7122, 0.6036], ["O", 0.9731, 0.3669, 0.9211], ["O", 0.1639, 0.8552, 0.6013], ["Sr", 0.3675, 0.9764, 0.7518], ["O", 0.3308, 0.7077, 0.8224], ["Sr", 0.0677, 0.27, 0.7551], ["Be", 0.0388, 0.7129, 0.8127], ["O", 0.9662, 0.9832, 0.9617], ["O", 0.8007, 0.9919, 0.7478], ["O", 0.4574, 0.952, 0.6013], ["O", 0.1595, 0.0921, 0.7565], ["O", 0.5377, 0.5689, 0.7087], ["Sr", 0.988, 0.5273, 0.8826], ["Be", 0.8061, 0.9615, 0.9515], ["Sr", 0.3412, 0.327, 0.7066], ["Be", 0.0068, 0.1199, 0.8222], ["O", 0.4077, 0.2041, 0.9623], ["Be", 0.0341, 0.4145, 0.9489], ["O", 0.186, 0.5534, 0.7776], ["O", 0.1538, 0.7769, 0.7895], ["O", 0.659, 0.1351, 0.6735], ["O", 0.4583, 0.762, 0.7009], ["O", 0.1814, 0.3364, 0.6013], ["Sr", 0.3461, 0.4708, 0.8027], ["O", 0.9199, 0.3092, 0.8564], ["O", 0.5892, 0.6084, 0.7861], ["O", 0.0243, 0.9948, 0.6024], ["O", 0.5987, 0.2761, 0.8429], ["Sr", 0.0232, 0.172, 0.9264], ["Be", 0.205, 0.6454, 0.8423], ["Sr", 0.7834, 0.6501, 0.6894], ["O", 0.2111, 0.1068, 0.6837], ["O", 0.8222, 0.1651, 0.6074], ["Sr", 0.9984, 0.9621, 0.7224], ["O", 0.2247, 0.2571, 0.8995], ["Sr", 0.4417, 0.2975, 0.8761], ["O", 0.3714, 0.1338, 0.6022], ["Be", 0.0496, 0.2157, 0.6802], ["Be", 0.1906, 0.5095, 0.685], ["Be", 0.0694, 0.0129, 0.6698], ["O", 0.1001, 0.0897, 0.8419], ["O", 0.33, 0.9519, 0.6435], ["Be", 0.5395, 0.3518, 0.9511], ["O", 0.6405, 0.7473, 0.6667], ["O", 0.7245, 0.9127, 0.8662], ["Sr", 0.0911, 0.7322, 0.6461], ["O", 0.9815, 0.5169, 0.6049], ["Be", 0.2892, 0.7127, 0.7001], ["O", 0.6233, 0.0156, 0.9048], ["Be", 0.8417, 0.5073, 0.9626], ["Be", 0.7923, 0.3434, 0.7609], ["Sr", 0.7994, 0.8234, 0.78], ["Be", 0.7519, 0.0961, 0.7535], ["Sr", 0.7224, 0.2307, 0.9312], ["O", 0.7565, 0.412, 0.7841], ["O", 0.2186, 0.5843, 0.8688], ["Be", 0.8436, 0.4878, 0.619], ["O", 0.8549, 0.9948, 0.8182], ["Sr", 0.859, 0.3372, 0.688], ["Sr", 0.9659, 0.3931, 0.8102], ["Be", 0.6212, 0.2243, 0.7276], ["Sr", 0.6891, 0.1417, 0.8618], ["Sr", 0.1636, 0.0055, 0.8023], ["Sr", 0.6237, 0.4821, 0.7494], ["Be", 0.4615, 0.8358, 0.8091], ["O", 0.9723, 0.4887, 0.9658], ["O", 0.6202, 0.0911, 0.7389], ["O", 0.8105, 0.1161, 0.9617], ["O", 0.1939, 0.5404, 0.7155], ["Sr", 0.0594, 0.8409, 0.938], ["O", 0.9798, 0.8559, 0.6726], ["Sr", 0.2323, 0.1893, 0.6281], ["O", 0.6661, 0.8323, 0.9633], ["O", 0.4513, 0.4786, 0.8471], ["Sr", 0.0573, 0.6409, 0.7437], ["O", 0.8128, 0.944, 0.9188], ["Be", 0.7242, 0.946, 0.8349], ["O", 0.3921, 0.173, 0.7831], ["O", 0.3049, 0.6118, 0.603], ["Sr", 0.4677, 0.6877, 0.866], ["O", 0.8475, 0.5024, 0.6514], ["O", 0.0895, 0.262, 0.8073], ["O", 0.9366, 0.7228, 0.8988], ["Sr", 0.4755, 0.8382, 0.9375], ["O", 0.6948, 0.3714, 0.9653], ["O", 0.4852, 0.6654, 0.9135], ["O", 0.5895, 0.9468, 0.8249], ["O", 0.153, 0.3697, 0.672], ["Sr", 0.0288, 0.3626, 0.6281], ["Sr", 0.6787, 0.5146, 0.8217], ["Be", 0.2559, 0.7065, 0.7908], ["O", 0.9636, 0.1808, 0.7059], ["Sr", 0.3867, 0.0281, 0.6868], ["O", 0.2261, 0.6445, 0.6694], ["O", 0.449, 0.4664, 0.6026], ["O", 0.8687, 0.7149, 0.736], ["O", 0.698, 0.3982, 0.6046], ["O", 0.5278, 0.488, 0.9637], ["Be", 0.7168, 0.9501, 0.8971], ["Be", 0.0209, 0.8534, 0.6013], ["Be", 0.3273, 0.9721, 0.612], ["Sr", 0.6975, 0.98, 0.7011], ["Sr", 0.4031, 0.6387, 0.7456], ["O", 0.1423, 0.3742, 0.9618], ["O", 0.0146, 0.1086, 0.6572], ["O", 0.5671, 0.3769, 0.9193], ["O", 0.4186, 0.8278, 0.7795], ["O", 0.861, 0.6544, 0.9638], ["Be", 0.3188, 0.4811, 0.6026], ["O", 0.2474, 0.8276, 0.9641], ["O", 0.3379, 0.3656, 0.7556], ["Sr", 0.1513, 0.3284, 0.861], ["O", 0.928, 0.757, 0.8165], ["Sr", 0.9319, 0.8723, 0.8612], ["Sr", 0.8273, 0.9653, 0.6285], ["Sr", 0.3494, 0.4356, 0.9311], ["O", 0.4887, 0.2275, 0.7216], ["O", 0.634, 0.794, 0.6049], ["O", 0.7699, 0.3685, 0.7306]]}, "structure_after_r2scan": {"lattice_angstrom": [[9.567, 5.524, 0.0], [-9.567, 5.524, 0.0], [0.0, 0.0, 49.563]], "sites_fractional": [["Ga", 0.9967, 0.505, 0.5679], ["Ga", 0.1686, 0.8339, 0.5639], ["Ga", 0.9982, 0.0036, 0.5651], ["Ga", 0.1628, 0.3286, 0.5641], ["Ga", 0.3301, 0.6637, 0.567], ["Ga", 0.3402, 0.1623, 0.5652], ["Ga", 0.4935, 0.4932, 0.5652], ["Ga", 0.6593, 0.8273, 0.5686], ["Ga", 0.4931, 0.9917, 0.5653], ["Ga", 0.6697, 0.3457, 0.5672], ["Ga", 0.8338, 0.6668, 0.565], ["Ga", 0.8257, 0.1653, 0.5692], ["N", 0.1653, 0.665, 0.5536], ["N", 0.332, 0.9957, 0.5508], ["N", 0.1693, 0.1647, 0.5531], ["N", 0.3296, 0.4976, 0.5521], ["N", 0.4972, 0.8272, 0.5529], ["N", 0.5006, 0.3328, 0.5526], ["N", 0.6638, 0.6626, 0.554], ["N", 0.8278, 0.9995, 0.5545], ["N", 0.6615, 0.1691, 0.5552], ["N", 0.8351, 0.5034, 0.5521], ["N", 0.9993, 0.8353, 0.5525], ["N", 0.995, 0.3332, 0.5549], ["Ga", 0.1666, 0.6658, 0.514], ["Ga", 0.3335, 0.9996, 0.5127], ["Ga", 0.1675, 0.1663, 0.5137], ["Ga", 0.3332, 0.5003, 0.5134], ["Ga", 0.4997, 0.8321, 0.514], ["Ga", 0.5007, 0.3335, 0.5136], ["Ga", 0.6663, 0.6666, 0.5143], ["Ga", 0.8316, 0.9999, 0.5147], ["Ga", 0.6661, 0.1674, 0.515], ["Ga", 0.8337, 0.5003, 0.5135], ["Ga", 1.0, 0.8337, 0.5134], ["Ga", 0.9982, 0.3333, 0.5147], ["N", 0.0, 0.5, 0.5008], ["N", 0.1667, 0.8333, 0.5008], ["N", 0.0, 0.0, 0.5008], ["N", 0.1667, 0.3333, 0.5008], ["N", 0.3333, 0.6667, 0.5008], ["N", 0.3333, 0.1667, 0.5008], ["N", 0.5, 0.5, 0.5008], ["N", 0.6667, 0.8333, 0.5008], ["N", 0.5, 0.0, 0.5008], ["N", 0.6667, 0.3333, 0.5008], ["N", 0.8333, 0.6667, 0.5008], ["N", 0.8333, 0.1667, 0.5008], ["Ga", 0.0, 0.5, 0.4613], ["Ga", 0.1667, 0.8333, 0.4613], ["Ga", 0.0, 0.0, 0.4613], ["Ga", 0.1667, 0.3333, 0.4613], ["Ga", 0.3333, 0.6667, 0.4613], ["Ga", 0.3333, 0.1667, 0.4613], ["Ga", 0.5, 0.5, 0.4613], ["Ga", 0.6667, 0.8333, 0.4613], ["Ga", 0.5, 0.0, 0.4613], ["Ga", 0.6667, 0.3333, 0.4613], ["Ga", 0.8333, 0.6667, 0.4613], ["Ga", 0.8333, 0.1667, 0.4613], ["N", 0.1667, 0.6667, 0.4484], ["N", 0.3333, 1.0, 0.4484], ["N", 0.1667, 0.1667, 0.4484], ["N", 0.3333, 0.5, 0.4484], ["N", 0.5, 0.8333, 0.4484], ["N", 0.5, 0.3333, 0.4484], ["N", 0.6667, 0.6667, 0.4484], ["N", 0.8333, 1.0, 0.4484], ["N", 0.6667, 0.1667, 0.4484], ["N", 0.8333, 0.5, 0.4484], ["N", 0.0, 0.8333, 0.4484], ["N", 1.0, 0.3333, 0.4484], ["Ga", 0.1667, 0.6667, 0.4089], ["Ga", 0.3333, 1.0, 0.4089], ["Ga", 0.1667, 0.1667, 0.4089], ["Ga", 0.3333, 0.5, 0.4089], ["Ga", 0.5, 0.8333, 0.4089], ["Ga", 0.5, 0.3333, 0.4089], ["Ga", 0.6667, 0.6667, 0.4089], ["Ga", 0.8333, 1.0, 0.4089], ["Ga", 0.6667, 0.1667, 0.4089], ["Ga", 0.8333, 0.5, 0.4089], ["Ga", 0.0, 0.8333, 0.4089], ["Ga", 1.0, 0.3333, 0.4089], ["N", 0.0, 0.5, 0.396], ["N", 0.1667, 0.8333, 0.396], ["N", 0.0, 0.0, 0.396], ["N", 0.1667, 0.3333, 0.396], ["N", 0.3333, 0.6667, 0.396], ["N", 0.3333, 0.1667, 0.396], ["N", 0.5, 0.5, 0.396], ["N", 0.6667, 0.8333, 0.396], ["N", 0.5, 0.0, 0.396], ["N", 0.6667, 0.3333, 0.396], ["N", 0.8333, 0.6667, 0.396], ["N", 0.8333, 0.1667, 0.396], ["Ga", 0.0, 0.5, 0.3565], ["Ga", 0.1667, 0.8333, 0.3565], ["Ga", 0.0, 0.0, 0.3565], ["Ga", 0.1667, 0.3333, 0.3565], ["Ga", 0.3333, 0.6667, 0.3565], ["Ga", 0.3333, 0.1667, 0.3565], ["Ga", 0.5, 0.5, 0.3565], ["Ga", 0.6667, 0.8333, 0.3565], ["Ga", 0.5, 0.0, 0.3565], ["Ga", 0.6667, 0.3333, 0.3565], ["Ga", 0.8333, 0.6667, 0.3565], ["Ga", 0.8333, 0.1667, 0.3565], ["N", 0.1667, 0.6667, 0.3436], ["N", 0.3333, 1.0, 0.3436], ["N", 0.1667, 0.1667, 0.3436], ["N", 0.3333, 0.5, 0.3436], ["N", 0.5, 0.8333, 0.3436], ["N", 0.5, 0.3333, 0.3436], ["N", 0.6667, 0.6667, 0.3436], ["N", 0.8333, 1.0, 0.3436], ["N", 0.6667, 0.1667, 0.3436], ["N", 0.8333, 0.5, 0.3436], ["N", 0.0, 0.8333, 0.3436], ["N", 1.0, 0.3333, 0.3436], ["H", 0.3333, 1.0, 0.323], ["H", 0.1667, 0.1667, 0.323], ["H", 0.3333, 0.5, 0.323], ["H", 0.5, 0.8333, 0.323], ["H", 0.6667, 0.6667, 0.323], ["H", 0.6667, 0.1667, 0.323], ["H", 0.8333, 0.5, 0.323], ["H", 0.0, 0.8333, 0.323], ["H", 1.0, 0.3333, 0.323], ["Ga", 0.9967, 0.4964, 0.0023], ["Ga", 0.1798, 0.8336, 0.9975], ["Ga", 0.9985, 0.0004, 0.9975], ["Ga", 0.1613, 0.3377, 0.9973], ["Ga", 0.3303, 0.6653, 0.0065], ["Ga", 0.3438, 0.1773, 0.9962], ["Ga", 0.5081, 0.5013, 0.9992], ["Ga", 0.6707, 0.833, 0.9995], ["Ga", 0.4974, 0.0036, 0.0064], ["Ga", 0.666, 0.3378, 0.0016], ["Ga", 0.839, 0.6724, 0.0003], ["Ga", 0.8311, 0.1581, 0.9978], ["N", 0.1643, 0.6636, 0.0141], ["N", 0.3329, 0.0058, 0.0132], ["N", 0.1695, 0.1719, 0.0095], ["N", 0.3352, 0.4999, 0.0119], ["N", 0.4997, 0.8347, 0.0126], ["N", 0.5018, 0.336, 0.0144], ["N", 0.6707, 0.6694, 0.0132], ["N", 0.8338, 0.9981, 0.0136], ["N", 0.6687, 0.1682, 0.0123], ["N", 0.8344, 0.5033, 0.0145], ["N", 0.0111, 0.8384, 0.0113], ["N", 0.9943, 0.3275, 0.013], ["Ga", 0.1645, 0.6667, 0.0534], ["Ga", 0.3308, 0.0014, 0.0526], ["Ga", 0.1671, 0.1671, 0.0503], ["Ga", 0.3335, 0.4971, 0.0523], ["Ga", 0.5019, 0.8337, 0.0536], ["Ga", 0.4995, 0.333, 0.0526], ["Ga", 0.6675, 0.6665, 0.0522], ["Ga", 0.8344, 0.0002, 0.0521], ["Ga", 0.6696, 0.1691, 0.0527], ["Ga", 0.8331, 0.501, 0.053], ["Ga", 0.0016, 0.8347, 0.0511], ["Ga", 0.9993, 0.3316, 0.052], ["N", 0.0, 0.5, 0.0653], ["N", 0.1667, 0.8333, 0.0653], ["N", 0.0, 0.0, 0.0653], ["N", 0.1667, 0.3333, 0.0653], ["N", 0.3333, 0.6667, 0.0653], ["N", 0.3333, 0.1667, 0.0653], ["N", 0.5, 0.5, 0.0653], ["N", 0.6667, 0.8333, 0.0653], ["N", 0.5, 0.0, 0.0653], ["N", 0.6667, 0.3333, 0.0653], ["N", 0.8333, 0.6667, 0.0653], ["N", 0.8333, 0.1667, 0.0653], ["Ga", 0.0, 0.5, 0.1048], ["Ga", 0.1667, 0.8333, 0.1048], ["Ga", 0.0, 0.0, 0.1048], ["Ga", 0.1667, 0.3333, 0.1048], ["Ga", 0.3333, 0.6667, 0.1048], ["Ga", 0.3333, 0.1667, 0.1048], ["Ga", 0.5, 0.5, 0.1048], ["Ga", 0.6667, 0.8333, 0.1048], ["Ga", 0.5, 0.0, 0.1048], ["Ga", 0.6667, 0.3333, 0.1048], ["Ga", 0.8333, 0.6667, 0.1048], ["Ga", 0.8333, 0.1667, 0.1048], ["N", 0.1667, 0.6667, 0.1177], ["N", 0.3333, 1.0, 0.1177], ["N", 0.1667, 0.1667, 0.1177], ["N", 0.3333, 0.5, 0.1177], ["N", 0.5, 0.8333, 0.1177], ["N", 0.5, 0.3333, 0.1177], ["N", 0.6667, 0.6667, 0.1177], ["N", 0.8333, 1.0, 0.1177], ["N", 0.6667, 0.1667, 0.1177], ["N", 0.8333, 0.5, 0.1177], ["N", 0.0, 0.8333, 0.1177], ["N", 1.0, 0.3333, 0.1177], ["Ga", 0.1667, 0.6667, 0.1572], ["Ga", 0.3333, 1.0, 0.1572], ["Ga", 0.1667, 0.1667, 0.1572], ["Ga", 0.3333, 0.5, 0.1572], ["Ga", 0.5, 0.8333, 0.1572], ["Ga", 0.5, 0.3333, 0.1572], ["Ga", 0.6667, 0.6667, 0.1572], ["Ga", 0.8333, 1.0, 0.1572], ["Ga", 0.6667, 0.1667, 0.1572], ["Ga", 0.8333, 0.5, 0.1572], ["Ga", 0.0, 0.8333, 0.1572], ["Ga", 1.0, 0.3333, 0.1572], ["N", 0.0, 0.5, 0.1701], ["N", 0.1667, 0.8333, 0.1701], ["N", 0.0, 0.0, 0.1701], ["N", 0.1667, 0.3333, 0.1701], ["N", 0.3333, 0.6667, 0.1701], ["N", 0.3333, 0.1667, 0.1701], ["N", 0.5, 0.5, 0.1701], ["N", 0.6667, 0.8333, 0.1701], ["N", 0.5, 0.0, 0.1701], ["N", 0.6667, 0.3333, 0.1701], ["N", 0.8333, 0.6667, 0.1701], ["N", 0.8333, 0.1667, 0.1701], ["Ga", 0.0, 0.5, 0.2096], ["Ga", 0.1667, 0.8333, 0.2096], ["Ga", 0.0, 0.0, 0.2096], ["Ga", 0.1667, 0.3333, 0.2096], ["Ga", 0.3333, 0.6667, 0.2096], ["Ga", 0.3333, 0.1667, 0.2096], ["Ga", 0.5, 0.5, 0.2096], ["Ga", 0.6667, 0.8333, 0.2096], ["Ga", 0.5, 0.0, 0.2096], ["Ga", 0.6667, 0.3333, 0.2096], ["Ga", 0.8333, 0.6667, 0.2096], ["Ga", 0.8333, 0.1667, 0.2096], ["N", 0.1667, 0.6667, 0.2225], ["N", 0.3333, 1.0, 0.2225], ["N", 0.1667, 0.1667, 0.2225], ["N", 0.3333, 0.5, 0.2225], ["N", 0.5, 0.8333, 0.2225], ["N", 0.5, 0.3333, 0.2225], ["N", 0.6667, 0.6667, 0.2225], ["N", 0.8333, 1.0, 0.2225], ["N", 0.6667, 0.1667, 0.2225], ["N", 0.8333, 0.5, 0.2225], ["N", 0.0, 0.8333, 0.2225], ["N", 1.0, 0.3333, 0.2225], ["H", 0.3333, 1.0, 0.2431], ["H", 0.1667, 0.1667, 0.2431], ["H", 0.3333, 0.5, 0.2431], ["H", 0.5, 0.8333, 0.2431], ["H", 0.6667, 0.6667, 0.2431], ["H", 0.6667, 0.1667, 0.2431], ["H", 0.8333, 0.5, 0.2431], ["H", 0.0, 0.8333, 0.2431], ["H", 1.0, 0.3333, 0.2431], ["O", 0.0361, 0.6284, 0.8353], ["Sr", 0.6027, 0.1737, 0.6244], ["Sr", 0.6929, 0.6638, 0.9274], ["O", 0.211, 0.841, 0.7153], ["Sr", 0.6509, 0.6126, 0.6258], ["Be", 0.4996, 0.7006, 0.6922], ["Sr", 0.5756, 0.1822, 0.8011], ["Sr", 0.4213, 0.7879, 0.6367], ["O", 0.8068, 0.2432, 0.7717], ["Be", 0.2855, 0.218, 0.7663], ["O", 0.8734, 0.7005, 0.6027], ["O", 0.9673, 0.3648, 0.9209], ["O", 0.1579, 0.8582, 0.6013], ["Sr", 0.344, 0.9859, 0.7527], ["O", 0.3103, 0.7281, 0.8242], ["Sr", 0.0238, 0.2325, 0.7576], ["Be", 0.0128, 0.7171, 0.814], ["O", 0.9582, 0.9801, 0.9613], ["O", 0.7763, 0.0065, 0.7494], ["O", 0.4495, 0.951, 0.6009], ["O", 0.1415, 0.0819, 0.7602], ["O", 0.4976, 0.5764, 0.708], ["Sr", 0.9656, 0.5271, 0.8828], ["Be", 0.7977, 0.9619, 0.9511], ["Sr", 0.3052, 0.322, 0.7084], ["Be", 0.9843, 0.12, 0.8239], ["O", 0.4017, 0.2064, 0.9617], ["Be", 0.0299, 0.4145, 0.9485], ["O", 0.1662, 0.5642, 0.7802], ["O", 0.1285, 0.7845, 0.7909], ["O", 0.6532, 0.1499, 0.6723], ["O", 0.4328, 0.7872, 0.7043], ["O", 0.1836, 0.3339, 0.6017], ["Sr", 0.3207, 0.4703, 0.8026], ["O", 0.8957, 0.3102, 0.857], ["O", 0.5635, 0.6152, 0.7852], ["O", 0.0067, 0.984, 0.6027], ["O", 0.5826, 0.2848, 0.8428], ["Sr", 0.0181, 0.1712, 0.9266], ["Be", 0.1827, 0.6532, 0.8433], ["Sr", 0.7503, 0.6784, 0.69], ["O", 0.2054, 0.1136, 0.6797], ["O", 0.8142, 0.1649, 0.6064], ["Sr", 0.0226, 0.952, 0.7214], ["O", 0.2171, 0.2644, 0.8996], ["Sr", 0.4314, 0.3079, 0.8761], ["O", 0.3714, 0.1368, 0.6005], ["Be", 0.0192, 0.2363, 0.6814], ["Be", 0.1434, 0.5343, 0.6874], ["Be", 0.0511, 0.051, 0.671], ["O", 0.0734, 0.0887, 0.8443], ["O", 0.3238, 0.968, 0.6428], ["Be", 0.5338, 0.3554, 0.9506], ["O", 0.607, 0.7685, 0.6684], ["O", 0.7018, 0.9159, 0.866], ["Sr", 0.0796, 0.7633, 0.6495], ["O", 0.9754, 0.5202, 0.6046], ["Be", 0.262, 0.7362, 0.7024], ["O", 0.6063, 0.0154, 0.9057], ["Be", 0.8375, 0.5076, 0.9624], ["Be", 0.7735, 0.3559, 0.7616], ["Sr", 0.7804, 0.8309, 0.7789], ["Be", 0.7209, 0.1039, 0.7553], ["Sr", 0.7174, 0.2301, 0.9312], ["O", 0.7438, 0.4319, 0.784], ["O", 0.1963, 0.5842, 0.8686], ["Be", 0.8424, 0.5197, 0.6163], ["O", 0.8339, 0.9985, 0.818], ["Sr", 0.8223, 0.3765, 0.6844], ["Sr", 0.9493, 0.4, 0.8109], ["Be", 0.6012, 0.236, 0.7286], ["Sr", 0.664, 0.1437, 0.8627], ["Sr", 0.1549, 0.0127, 0.8064], ["Sr", 0.5973, 0.4863, 0.7494], ["Be", 0.441, 0.8489, 0.8098], ["O", 0.9679, 0.4887, 0.9655], ["O", 0.5942, 0.1004, 0.7395], ["O", 0.8053, 0.1159, 0.9617], ["O", 0.1659, 0.5746, 0.7173], ["Sr", 0.0534, 0.8403, 0.9376], ["O", 0.9469, 0.8915, 0.6712], ["Sr", 0.2217, 0.1694, 0.6278], ["O", 0.6596, 0.8323, 0.9632], ["O", 0.4327, 0.4846, 0.8467], ["Sr", 0.0256, 0.6424, 0.747], ["O", 0.8012, 0.9475, 0.9182], ["Be", 0.7045, 0.9531, 0.8348], ["O", 0.3795, 0.1872, 0.7849], ["O", 0.3053, 0.6105, 0.6032], ["Sr", 0.447, 0.6928, 0.8654], ["O", 0.8275, 0.5413, 0.6497], ["O", 0.0693, 0.2628, 0.8091], ["O", 0.9199, 0.7231, 0.8997], ["Sr", 0.4657, 0.8374, 0.938], ["O", 0.69, 0.373, 0.9649], ["O", 0.4792, 0.6707, 0.9125], ["O", 0.5729, 0.9602, 0.8248], ["O", 0.052, 0.3876, 0.6759], ["Sr", 0.0214, 0.3616, 0.627], ["Sr", 0.657, 0.5228, 0.821], ["Be", 0.2338, 0.7177, 0.7927], ["O", 0.9973, 0.1651, 0.7087], ["Sr", 0.385, 0.0451, 0.6864], ["O", 0.2105, 0.6705, 0.6708], ["O", 0.452, 0.4709, 0.6022], ["O", 0.8414, 0.7175, 0.735], ["O", 0.6949, 0.4047, 0.6034], ["O", 0.5221, 0.4903, 0.9634], ["Be", 0.6997, 0.951, 0.8971], ["Be", 0.0103, 0.8465, 0.6007], ["Be", 0.323, 0.9759, 0.6113], ["Sr", 0.683, 0.9926, 0.7031], ["Sr", 0.3719, 0.6425, 0.747], ["O", 0.1398, 0.3767, 0.9615], ["O", 0.0186, 0.157, 0.6554], ["O", 0.561, 0.3826, 0.9191], ["O", 0.3943, 0.8378, 0.7803], ["O", 0.8567, 0.6544, 0.9635], ["Be", 0.3189, 0.4795, 0.603], ["O", 0.2431, 0.8275, 0.9638], ["O", 0.3056, 0.3607, 0.7567], ["Sr", 0.1294, 0.3303, 0.8623], ["O", 0.901, 0.7595, 0.8176], ["Sr", 0.9031, 0.8692, 0.862], ["Sr", 0.8186, 0.9735, 0.6319], ["Sr", 0.3453, 0.4422, 0.9305], ["O", 0.4709, 0.2417, 0.721], ["O", 0.6394, 0.8024, 0.6049], ["O", 0.7491, 0.3762, 0.7313]]}, "definitions": "The barrier for holes is the channel's valence edge less the insulator's, and that for electrons is the insulator's conduction edge less the channel's. By our own rule, the glass's valence edge passes over one filled level for every 20 anions, which in oxides usually puts it 0.2 to 0.7 eV under the highest, and with nitrogen can put it further. Its conduction edge passes over up to as many empty levels that are spread over fewer than ten atoms.", "notes_on_the_results": {"known_limit": "Against 12 measured cases on GaN and SiC, ten of this method's conduction edges were within about 0.8 eV, as often high as low. MgO's was about 3 eV too low, and that of an oxide of Al and Ti 1.5 eV too high. So a change in the barrier for electrons between insulators was no better than predicting none. "}, "run_times": ["r²SCAN and HSE06 on the channel's crystal (4 atoms): 11 s on 16 vCPUs (Intel Xeon).", "melt, quench and vibrations of the glass with PET-MAD, 6 runs (116 atoms): 2,767 to 3,716 s each on 4 vCPUs (AMD EPYC).", "r²SCAN relaxation of the glass in the DFT code, 6 runs (116 atoms): 220 to 583 s each on 16 vCPUs (AMD EPYC, Intel Xeon).", "levels of the glass in the DFT code, once with HSE06 and twice with dielectric-dependent PBE0, 6 runs (116 atoms): 228 to 408 s each on 16 vCPUs (AMD EPYC, Intel Xeon).", "melt and quench of the insulator on the channel with PET-MAD, 10 runs (297 atoms): 1,052 to 1,552 s each on 16 vCPUs (AMD EPYC, Intel Xeon).", "r²SCAN relaxation of the stack in the DFT code, 10 runs (387 atoms): 393 to 773 s each on 16 vCPUs (AMD EPYC, Intel Xeon)."]}